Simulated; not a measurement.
{"subject": "Diffusion of one Cr adatom on TiN(111), with a full layer of F in the places of the next N", "series": ["Adatoms on TiN(111), with a full layer of F in the places of the next N, in which the adatom changes"], "substrate": "The cell has Ti₄₈F₁₂N₃₆O₁₂ and one adatom, in 10.35 × 10.35 Å at 120°, and is 24.9 Å high. The slab was cut from the bulk crystal, with 7 atomic layers, of which 4 are Ti. The lowest 3 are held at the bulk's places. A held layer of O covers its back. Its lattice constants are r²SCAN+rVV10's. The full, ordered layer is an idealised ending. The clean slab was relaxed in each semilocal method, also from one random shake, which found nothing lower by over 0.02 eV.", "method": {"r²SCAN+rVV10": "Plane-wave PAW in the DFT code, with a cutoff of 570 eV (the middle of a smooth one), 3 × 3 k-points centred on Γ, Gaussian smearing of 0.15 eV extrapolated to zero, and a dipole correction. Spin is collinear, with a free moment. Each site and saddle is converged to 0.03 eV/Å on DFT's own forces, and each saddle's DFT curvature along its path is negative or nearly zero, unless a doubt says otherwise. Forces had an SCF tolerance of 1e-6 eV an atom, which is looser than the default. Each energy had the default, and the program's search for lower electronic states.", "rev-vdW-DF2": "Converged in the same way in the same cell, with a cutoff of 510 eV. Its points began at r²SCAN+rVV10's, and it had no search of its own for other sites or paths.", "RPBE": "Converged in the same way in the same cell, with a cutoff of 510 eV. Its points began at r²SCAN+rVV10's, and it had no search of its own for other sites or paths.", "search": "The learned potential PET-MAD-S v1.6.0 and then PET-OMat-S v1.0.0, corrected to this case's 17 r²SCAN+rVV10 points, proposed the structures. From 6 unlike places it found 2 sites and traced 3 paths between sites. Exchange with the surface's atoms isn't covered. Every energy here is DFT's, but which sites a saddle joins, and the stability of each point in other directions, rest on that corrected potential. Two uncorrected potentials also relaxed starts on and between the surface's caps. DFT tried 3 proposals of theirs, which gave no site under the lowest until then.", "left_out": "The energies have no zero-point or thermal part, and no spin–orbit coupling. The cell is neutral, and the surface has no defects but those named."}, "known_errors": ["Against 87 measured barriers on flat faces, mostly of metals, r²SCAN+rVV10's median error is 26% (0.08 eV), more often too high than too low, which misses our mark of 20%. Between cases that share an adatom or a substrate and differ by over 0.1 eV, it has the right order in 169 of 186 pairs, with a mean error of 47% of the mean difference. The measurements have errors too, and those of different laboratories sometimes differ severalfold. Only 9 of them aren't on metals (Ge(001), Si(001), TiO2(110), graphene), and there the median error is 31% (0.09 eV), or 26% in PBEsol.", "Against 26 measured adsorption energies of metal atoms, nearly all on metals, r²SCAN+rVV10's median error is 26% (0.53 eV; always guessing the measured median gives 15%), and it binds too strongly in 21. That misses our mark of 10%.", "A harder search from other starts, begun on another potential, was made for 19 random cases of this sort (4 slower ones, on the less symmetric faces above all, had not ended, and may do worse). It changed 1 of 18 barriers by over 0.03 eV (+0.12 eV), and 3 more had a value in only one of the searches. Rearranged structures are only met by chance, and it met one over 0.1 eV below the usual search's lowest in 4 of those cases. In one its lowest site was 0.1 eV (3%) lower.", "Thicker or wider slabs of this sort weren't tried with an adatom."], "meanings": "An adsorption energy is from the clean slab and the free atom, and is negative where the atom binds. A barrier for hopping is the highest saddle on the lowest route that was found from the adatom's lowest site to a copy of it, less that site's energy. A structure counts as rearranged, and not as a site, if an atom of the slab has left its place, or if the adatom lies over 2 Å below where it would touch the slab from above (by covalent radii). The capping F isn't counted in that height, so a site may lie between the caps or under them. At a site no such F has come off the slab.", "doubts": ["Some of these results are doubtful; see the notes after them."], "energies_eV": {"adsorption energy": {"r²SCAN+rVV10": -0.254, "rev-vdW-DF2": -0.359, "RPBE": -0.06}, "adsorption energy in the rearranged structure": {"r²SCAN+rVV10": -0.416}}, "not_found": ["r²SCAN+rVV10 has no barrier for hopping in the easiest direction, as the paths that were tried lead down into a rearranged structure."], "agreement_between_methods": ["The adsorption energy spans 0.299 eV among these 3 methods, or 133% of their mean size.", "They agree on the sign of each energy that more than one of them gives."], "sites_and_saddles_in_r²SCAN+rVV10": {"lowest site": {"nearest_neighbours_A": "1 F at 1.92, 1 F at 1.94, 1 Ti at 2.65, 1 F at 2.76, 1 Ti at 2.87, 1 F at 3.06, 1 Ti at 3.07", "height_over_the_clean_slab's_outermost_atom_A": 1.03, "most_displaced_atom_of_the_slab": "F, by 1.37 Å, with its neighbours 1 Cr at 1.94, 1 Ti at 2.09 Å", "adatom's_Bader_charge_e": 0.78, "adatom's_Hirshfeld_moment_muB": 3.87, "cell's_moment_muB": 2.89, "change_in_the_work_function_eV": -0.33, "atoms_around_the_adatom_A": "Cr 0.00 0.00 0.00; F 0.62 -1.81 -0.06; F -0.68 1.81 -0.03; Ti 1.10 0.48 -2.36; F -2.52 0.39 -1.05; Ti -1.44 -0.99 -2.27; F 2.84 0.50 -1.05; Ti -1.29 1.92 -2.03; Ti 1.00 -2.37 -2.05; N -0.64 0.50 -3.41; F -2.36 -2.49 -1.03; F 2.91 -2.53 -1.06; N 1.95 -1.04 -3.37"}, "rearranged structure": {"energy_over_the_lowest_site_eV": -0.162, "nearest_neighbours_A": "1 F at 1.86, 1 F at 2.15, 1 Ti at 2.56, 1 F at 2.90, 1 Ti at 2.92, 1 F at 2.92, 1 Ti at 3.04", "height_over_the_clean_slab's_outermost_atom_A": 1.01, "most_displaced_atom_of_the_slab": "F, by 1.57 Å, with its neighbours 1 Cr at 1.86, 1 Ti at 2.15 Å", "adatom's_Bader_charge_e": 0.71, "adatom's_Hirshfeld_moment_muB": 3.94, "cell's_moment_muB": 3.11, "change_in_the_work_function_eV": -0.58, "atoms_around_the_adatom_A": "Cr 0.00 0.00 0.00; F 1.33 -1.30 0.10; F -1.71 1.04 -0.77; Ti -1.01 -0.39 -2.32; F -1.95 -1.89 -1.01; Ti 1.54 1.06 -2.24; F 0.68 2.64 -1.04; Ti 1.48 -1.75 -1.99; N -0.17 1.12 -3.36; F 3.27 1.13 -0.98; Ti -1.10 2.59 -2.25; F 0.64 -3.50 -1.04; N -0.16 -1.90 -3.32; F 3.43 -1.93 -1.03; N 2.40 -0.42 -3.34"}}, "clean_surface": {"work_function_eV": {"r²SCAN+rVV10": 4.28, "rev-vdW-DF2": 4.67, "RPBE": 4.54}, "top_layer's_d_band_centre_from_the_Fermi_level_eV": {"r²SCAN+rVV10": {"Ti": 0.63}}}, "free_atom": {"moment_muB": {"r²SCAN+rVV10": 6.0, "rev-vdW-DF2": 6.0, "RPBE": 6.0}}, "notes_on_the_results": {"doubts": ["The search met a structure in which the atom has gone beneath the surface, or displaced or reacted with its atoms, and which is 0.16 eV lower in r²SCAN+rVV10. So any barriers are those of a metastable adatom, and the barrier to that structure, which wasn't calculated, may be lower."]}, "run_times": ["r²SCAN+rVV10 relaxation of a clean slab (108 atoms): 615 s on 16 vCPUs (AMD EPYC).", "search for sites and paths on the learned potential PET-MAD-S v1.6.0 (109 atoms): 203 s on 8 vCPUs (Intel Xeon).", "r²SCAN+rVV10 single points that steer the search in the DFT code, 5 runs (109 atoms): 16 to 30 s each on one H100.", "search for sites and paths on the learned potential PET-MAD-S v1.6.0, corrected to the DFT points so far, 2 runs (109 atoms): 332 to 342 s each on 8 vCPUs (AMD EPYC).", "r²SCAN+rVV10 points that settle a minimum, and its search for lower states, in the DFT code, 2 runs (109 atoms): 81 to 132 s each on one H100.", "search for sites and paths on the learned potential PET-OMat-S v1.0.0, corrected to the DFT points so far (109 atoms): 180 s on 8 vCPUs (Intel Xeon).", "search for sites between the caps, on the learned potential PET-MAD-S v1.6.0 (109 atoms): 47 s on 16 vCPUs (Intel Xeon).", "search for sites between the caps, on the learned potential PET-OMAD-S v1.0.0 (109 atoms): 40 s on 16 vCPUs (AMD EPYC).", "r²SCAN+rVV10 single point of a clean slab, with the search for lower states, in the DFT code (108 atoms): 613 s on 16 vCPUs (AMD EPYC).", "r²SCAN+rVV10 states of a free atom in the DFT code (1 atoms): 37 s on 8 vCPUs (AMD EPYC).", "rev-vdW-DF2 relaxation of a clean slab, 2 runs (108 atoms): 41 to 285 s each on 16 vCPUs (AMD EPYC).", "rev-vdW-DF2 single point of a clean slab, with the search for lower states, in the DFT code (108 atoms): 246 s on 16 vCPUs (AMD EPYC).", "rev-vdW-DF2 states of a free atom in the DFT code (1 atoms): 26 s on 8 vCPUs (AMD EPYC).", "rev-vdW-DF2 points that settle a minimum, and its search for lower states, in the DFT code (109 atoms): 46 s on one H100.", "RPBE relaxation of a clean slab, 2 runs (108 atoms): 29 to 284 s each on 16 vCPUs (AMD EPYC).", "RPBE single point of a clean slab, with the search for lower states, in the DFT code (108 atoms): 239 s on 16 vCPUs (AMD EPYC).", "RPBE states of a free atom in the DFT code (1 atoms): 25 s on 8 vCPUs (AMD EPYC 9755).", "RPBE points that settle a minimum, and its search for lower states, in the DFT code (109 atoms): 42 s on one H100."]}